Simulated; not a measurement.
{"material": "amorphous SiO₂/largely crystalline HfO₂ with an oxide layer of 50% Ce and 50% Zr", "family": "dipole layers between amorphous silica and largely crystalline hafnia", "design": {"dopant": "Ce", "codopant": "Zr", "share": 50}, "added_cations_1e14_per_cm2": {"Ce": 3.63, "Zr": 3.63}, "method": "Learned potentials made this structure. NEP89 quenched the two films, and PET-MAD relaxed them, and then, with every mass set to 25 u, melted the middle of the stack at 5000 K, held it at 3200 K for 4.5 ps, cooled it to 1400 K in 9 ps and then to 100 K, and relaxed it. r²SCAN at 500 eV (PAW, Γ point, dipole correction) then relaxed it for up to 12 steps, towards 0.12 eV/Å. Atoms tagged 0 stayed where the potentials put them, and those tagged 2 moved as one body. The undoped stacks' and crystalline oxides' values were calculated beforehand in the DFT code, with the same PAW files. A threshold shift is the vacuum step of a blank, which is the same stack with a layer of HfO₂, less this stack's.", "check_against_measurements": "This method missed its check: for six elements, differences between mean shifts were 0.32 V off, where 0.25 was allowed and predicting no change gives 0.44. That supports a large change's direction, and not its size. The other quantities are unchecked. No measured shift was compared for Ce. No measured shift was compared for Zr.", "limits": "There is no silicon channel, gate metal or fixed charge, and the layer was put at the interface by hand. The potentials have no explicit long-range electrostatics. PET-MAD's energies favour large dipoles more than r²SCAN's do, so it probably exaggerates differences between layers. The slab's free faces can set its gap. The melt's height is fixed by an assumed volume for each oxide, which the added thickness mostly repeats.", "note": "This is one small glass. Its step scatters from glass to glass by 0.6 to 1.2 V, depending on the layer, so only the mean of many is a prediction. A state's shares are as the DFT code divides it among the atoms, and another division would give other shares.", "zero_of_the_shifts": "The blank only adds HfO₂ to HfO₂, which should shift nothing, yet its vacuum step lies 0.26 ± 0.05 V from that of the stack with no layer, for an unknown cause. So the zero of these shifts is unsure by about that much, and those from the blank were mostly more negative than the measured ones.", "threshold_shift_of_all_cells_V": {"mean": -0.404, "standard_error": 0.06, "cells": 124, "mean_from_the_stack_with_no_layer": -0.144}, "r2SCAN": {"vacuum_step_hafnia_less_silica_eV": -1.159, "slab_gap_eV": 1.71, "highest_filled_state_shares": {"O": 0.94, "Si": 0.0, "Hf": 0.03, "Zr": 0.01, "Ce": 0.02}, "lowest_empty_state_shares": {"O": 0.03, "Si": 0.0, "Hf": 0.0, "Zr": 0.0, "Ce": 0.97}, "threshold_shift_V": -0.236, "largest_force_left_eV_per_angstrom": 0.101, "dopants": {"Ce": {"effective_coordination_number": 5.67, "oxygen_bond_angstrom": 2.252, "share_of_its_oxygens_on_Si": 0.32, "share_of_its_oxygens_on_Hf": 0.64}, "Zr": {"effective_coordination_number": 4.72, "oxygen_bond_angstrom": 2.032, "share_of_its_oxygens_on_Si": 0.29, "share_of_its_oxygens_on_Hf": 0.57}}, "Si_O_Si_bridges": 42, "oxygens_on_one_Si": 12, "O_O_bonds": 0}, "structure_from_the_learned_potentials": {"cell_angstrom": [10.5, 10.5, 29.0], "elements": "O O Si O Si O O O O O Si Si O O O O O O O Si O O Si O O O O O Si O O O O Si O Si O Si O O Si O O O Si O O O Si O Si Si Si Si Si O O O O O O O O O Si Si Si Si O Si O Si O O O Hf O O O O O O O Hf Hf O O O O O Hf Hf O O O O O O Hf Hf O O Hf O Hf O O Hf Hf O Hf Hf O O Hf O Hf O O Hf O O O O O O Hf O Hf O O Hf O O O Hf O Hf Hf O O Hf Hf O O O O O O O Zr Ce O O Zr Ce O O O Zr Zr O O Ce O O Ce O", "tags": "111011001000011111000100110010101011101010011011010000000011000001111111212212121112222111212211112111111221122112221222212122221122111211222112111111111111111111111111", "positions_angstrom": [[2.552, 3.719, 11.778], [10.306, 4.697, 9.43], [2.203, 0.469, 9.268], [2.556, 7.418, 8.525], [2.015, 2.224, 11.596], [0.48, 1.535, 16.373], [2.048, 0.667, 7.698], [3.734, 3.728, 5.765], [1.295, 9.659, 9.655], [0.396, 8.59, 7.481], [4.088, 7.032, 8.175], [5.14, 9.681, 6.646], [4.251, 5.845, 7.088], [3.018, 1.083, 12.167], [2.271, 7.613, 13.698], [8.164, 4.408, 12.503], [0.457, 7.23, 9.916], [0.303, 5.223, 12.032], [7.866, 5.01, 7.376], [4.957, 4.532, 6.449], [5.914, 10.472, 7.848], [8.364, 10.435, 8.88], [1.022, 4.642, 8.339], [4.654, 8.32, 7.385], [6.803, 1.282, 10.391], [6.419, 9.155, 10.112], [7.579, 8.41, 7.676], [7.849, 2.363, 8.115], [7.833, 3.743, 16.139], [9.134, 9.117, 5.604], [8.974, 4.222, 15.144], [1.551, 3.405, 7.427], [6.993, 4.493, 9.658], [1.189, 8.236, 8.829], [3.258, 8.916, 11.674], [10.265, 5.88, 10.632], [3.218, 6.226, 11.776], [7.139, 3.821, 8.195], [4.567, 4.379, 10.464], [9.204, 5.132, 5.233], [3.087, 4.894, 10.805], [6.347, 9.361, 5.57], [3.873, 10.435, 5.973], [2.289, 4.974, 9.389], [3.508, 7.63, 12.616], [7.524, 7.031, 5.489], [6.294, 6.066, 11.59], [1.687, 1.792, 10.055], [2.306, 0.413, 6.115], [3.697, 0.165, 9.841], [7.704, 5.474, 5.827], [7.001, 9.549, 8.671], [0.225, 5.644, 5.62], [2.143, 3.384, 5.885], [7.676, 8.526, 6.051], [5.615, 3.677, 7.666], [6.231, 4.824, 5.421], [2.024, 1.841, 5.381], [5.086, 6.629, 9.377], [9.364, 1.704, 10.49], [0.423, 7.21, 5.164], [0.58, 5.734, 7.214], [1.295, 9.807, 5.449], [1.266, 4.502, 5.056], [0.193, 8.676, 5.889], [5.781, 5.405, 10.23], [7.815, 5.938, 12.159], [8.161, 1.441, 9.467], [8.773, 6.441, 10.941], [6.67, 10.369, 11.207], [5.328, 10.466, 12.085], [3.855, 10.396, 11.454], [9.132, 6.887, 22.11], [0.389, 0.278, 20.264], [7.382, 9.64, 23.883], [5.635, 8.351, 23.503], [5.148, 7.902, 18.736], [2.136, 4.367, 21.92], [7.549, 8.417, 19.282], [3.886, 1.957, 23.942], [7.265, 5.696, 20.151], [3.838, 10.421, 20.257], [9.176, 6.352, 18.271], [9.138, 3.108, 23.508], [0.384, 0.523, 22.409], [5.64, 4.359, 21.923], [0.388, 1.957, 23.937], [2.156, 0.113, 18.317], [0.428, 5.243, 20.107], [7.287, 3.2, 20.077], [9.133, 8.352, 23.502], [7.077, 6.713, 18.2], [3.879, 9.641, 23.877], [7.383, 7.2, 23.93], [5.398, 2.93, 18.161], [10.422, 9.778, 13.925], [7.443, 9.635, 15.01], [3.974, 2.976, 20.173], [7.384, 5.768, 22.403], [3.787, 1.547, 18.725], [3.371, 2.182, 16.836], [3.925, 5.576, 20.344], [9.085, 9.57, 19.824], [9.628, 2.787, 18.972], [0.396, 7.257, 17.755], [3.881, 7.202, 23.929], [3.884, 4.397, 23.875], [2.313, 4.395, 19.764], [2.141, 2.027, 15.272], [0.38, 9.643, 23.874], [3.882, 5.77, 22.403], [9.007, 4.582, 19.584], [5.537, 0.386, 18.383], [7.388, 1.955, 23.944], [3.884, 0.523, 22.415], [0.386, 4.398, 23.871], [3.784, 6.874, 17.552], [5.638, 9.61, 21.925], [2.135, 6.89, 22.105], [5.638, 3.106, 23.51], [2.137, 1.638, 22.121], [2.462, 0.184, 14.77], [5.634, 6.884, 22.113], [1.304, 6.538, 16.105], [2.131, 9.613, 21.919], [9.136, 4.362, 21.92], [2.137, 3.109, 23.506], [5.637, 1.634, 22.128], [1.961, 9.344, 19.805], [2.881, 4.964, 17.933], [9.135, 1.638, 22.124], [7.386, 0.52, 22.416], [3.475, 3.535, 14.736], [7.882, 4.334, 17.69], [0.121, 8.34, 19.577], [2.133, 8.354, 23.499], [7.389, 0.269, 20.321], [5.524, 4.291, 19.787], [0.383, 5.772, 22.398], [7.388, 4.396, 23.878], [9.128, 9.613, 21.923], [0.435, 1.385, 18.368], [5.738, 9.495, 19.752], [0.384, 7.202, 23.925], [9.07, 1.618, 13.71], [7.867, 6.912, 13.453], [7.966, 9.978, 12.058], [5.424, 5.482, 18.038], [6.756, 7.2, 16.336], [3.388, 8.448, 16.364], [4.567, 4.001, 16.456], [2.217, 5.367, 14.467], [6.33, 3.99, 15.601], [4.884, 7.738, 13.431], [6.59, 7.919, 14.527], [7.41, 1.832, 18.511], [7.964, 2.092, 16.384], [0.958, 3.679, 14.607], [1.849, 2.591, 19.045], [1.834, 8.891, 15.296], [9.719, 3.573, 13.377], [3.976, 5.85, 15.73], [2.257, 7.614, 18.722], [9.128, 0.217, 15.48], [0.194, 8.882, 16.642], [9.144, 0.217, 18.164], [9.933, 0.251, 12.099], [0.709, 2.116, 12.516]]}, "structure_after_r2SCAN": {"cell_angstrom": [10.5, 10.5, 29.0], "elements": "O O Si O Si O O O O O Si Si O O O O O O O Si O O Si O O O O O Si O O O O Si O Si O Si O O Si O O O Si O O O Si O Si Si Si Si Si O O O O O O O O O Si Si Si Si O Si O Si O O O Hf O O O O O O O Hf Hf O O O O O Hf Hf O O O O O O Hf Hf O O Hf O Hf O O Hf Hf O Hf Hf O O Hf O Hf O O Hf O O O O O O Hf O Hf O O Hf O O O Hf O Hf Hf O O Hf Hf O O O O O O O Zr Ce O O Zr Ce O O O Zr Zr O O Ce O O Ce O", "tags": "111011001000011111000100110010101011101010011011010000000011000001111111212212121112222111212211112111111221122112221222212122221122111211222112111111111111111111111111", "positions_angstrom": [[2.296, 3.758, 11.672], [10.325, 4.694, 9.452], [2.147, 0.473, 9.272], [2.556, 7.418, 8.525], [1.913, 2.206, 11.634], [-0.194, 1.273, 16.073], [2.048, 0.667, 7.698], [3.734, 3.728, 5.765], [1.246, 9.66, 9.64], [0.396, 8.59, 7.481], [4.088, 7.032, 8.175], [5.14, 9.681, 6.646], [4.251, 5.845, 7.088], [3.065, 1.203, 12.158], [1.855, 7.568, 13.508], [8.051, 4.38, 12.178], [0.448, 7.241, 9.896], [0.205, 5.367, 12.046], [7.866, 5.01, 7.376], [4.957, 4.532, 6.449], [5.914, 10.472, 7.848], [8.352, 10.44, 8.938], [1.022, 4.642, 8.339], [4.654, 8.32, 7.385], [6.714, 1.24, 10.386], [6.344, 9.115, 10.062], [7.579, 8.41, 7.676], [7.849, 2.363, 8.115], [7.078, 3.457, 15.851], [9.134, 9.117, 5.604], [8.214, 3.968, 14.865], [1.551, 3.405, 7.427], [6.923, 4.485, 9.656], [1.189, 8.236, 8.829], [3.008, 9.008, 11.689], [10.219, 5.927, 10.593], [2.982, 6.274, 11.622], [7.139, 3.821, 8.195], [4.509, 4.369, 10.594], [9.204, 5.132, 5.233], [3.001, 4.891, 10.761], [6.347, 9.361, 5.57], [3.873, 10.435, 5.973], [2.324, 4.971, 9.298], [3.155, 7.637, 12.536], [7.524, 7.031, 5.489], [6.241, 6.135, 11.565], [1.549, 1.729, 10.111], [2.306, 0.413, 6.115], [3.638, 0.187, 9.85], [7.704, 5.474, 5.827], [7.001, 9.549, 8.671], [0.225, 5.644, 5.62], [2.143, 3.384, 5.885], [7.676, 8.526, 6.051], [5.615, 3.677, 7.666], [6.231, 4.824, 5.421], [2.024, 1.841, 5.381], [5.034, 6.59, 9.389], [9.259, 1.739, 10.575], [0.423, 7.21, 5.164], [0.58, 5.734, 7.214], [1.295, 9.807, 5.449], [1.266, 4.502, 5.056], [0.193, 8.676, 5.889], [5.714, 5.382, 10.254], [7.79, 5.957, 12.036], [8.098, 1.453, 9.503], [8.72, 6.505, 10.818], [6.565, 10.308, 11.176], [5.238, 10.354, 12.073], [3.759, 10.42, 11.467], [8.382, 6.596, 21.774], [-0.35, 0.013, 19.926], [6.632, 9.349, 23.547], [4.885, 8.06, 23.168], [4.468, 7.604, 18.417], [1.386, 4.077, 21.584], [6.832, 8.161, 18.932], [3.136, 1.666, 23.606], [6.527, 5.417, 19.832], [3.099, 10.147, 19.919], [8.477, 6.049, 17.972], [8.388, 2.818, 23.172], [-0.366, 0.232, 22.073], [4.89, 4.068, 21.587], [-0.362, 1.666, 23.601], [1.426, -0.161, 17.974], [-0.302, 4.959, 19.793], [6.554, 2.918, 19.766], [8.383, 8.061, 23.166], [6.37, 6.425, 17.913], [3.129, 9.351, 23.542], [6.633, 6.909, 23.594], [4.678, 2.655, 17.842], [9.982, 9.509, 13.767], [6.853, 9.42, 14.85], [3.24, 2.695, 19.84], [6.634, 5.477, 22.067], [3.064, 1.28, 18.376], [2.654, 1.958, 16.508], [3.19, 5.297, 20.004], [8.347, 9.305, 19.491], [8.896, 2.519, 18.647], [-0.312, 6.992, 17.457], [3.131, 6.911, 23.593], [3.134, 4.106, 23.539], [1.58, 4.124, 19.428], [1.448, 1.854, 14.914], [-0.371, 9.352, 23.538], [3.132, 5.48, 22.067], [8.283, 4.297, 19.275], [4.806, 0.106, 18.053], [6.638, 1.664, 23.608], [3.134, 0.232, 22.08], [-0.364, 4.107, 23.535], [3.06, 6.618, 17.256], [4.888, 9.319, 21.589], [1.384, 6.599, 21.77], [4.888, 2.815, 23.174], [1.387, 1.347, 21.785], [1.87, -0.001, 14.49], [4.884, 6.593, 21.777], [0.74, 6.44, 15.816], [1.381, 9.322, 21.584], [8.386, 4.072, 21.584], [1.387, 2.818, 23.17], [4.887, 1.344, 21.792], [1.228, 9.085, 19.472], [2.153, 4.679, 17.596], [8.384, 1.347, 21.788], [6.635, 0.23, 22.08], [2.774, 3.344, 14.403], [7.124, 4.05, 17.394], [-0.624, 8.08, 19.24], [1.383, 8.063, 23.163], [6.646, -0.008, 19.981], [4.791, 4.012, 19.458], [-0.367, 5.482, 22.062], [6.638, 4.105, 23.542], [8.378, 9.322, 21.587], [-0.282, 1.133, 18.08], [5.001, 9.219, 19.418], [-0.366, 6.911, 23.589], [8.786, 1.395, 13.514], [7.871, 6.826, 13.39], [7.852, 9.856, 11.998], [4.701, 5.211, 17.706], [6.264, 6.851, 16.018], [2.791, 8.285, 16.187], [3.836, 3.759, 16.149], [1.601, 5.268, 14.09], [5.594, 3.676, 15.272], [4.526, 7.628, 13.337], [6.284, 7.645, 14.267], [6.66, 1.554, 18.19], [7.278, 1.815, 16.064], [0.28, 3.663, 14.589], [1.13, 2.318, 18.724], [1.242, 8.736, 15.132], [9.247, 3.326, 13.295], [3.332, 5.646, 15.432], [1.53, 7.337, 18.448], [8.555, -0.029, 15.283], [-0.491, 8.667, 16.414], [8.418, -0.036, 17.825], [9.84, 0.055, 11.996], [0.678, 1.972, 12.651]]}, "run_times": ["melt and quench of 2 cells with the learned potential PET-MAD, 64 runs (168 atoms): 3,961 to 6,236 s each on 4 vCPUs (AMD EPYC, Intel Xeon).", "r²SCAN relaxation, 126 runs (168 atoms): 419 to 7,261 s each on 16 vCPUs (AMD EPYC, Intel Xeon).", "HSE06 single point, 4 runs (168 atoms): 572 to 2,660 s each on 16 vCPUs (AMD EPYC, Intel Xeon).", "r²SCAN relaxation, with no result as it passed its time limit: 21,604 s on 16 vCPUs (AMD EPYC)."]}